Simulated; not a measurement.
{"formula": "Zn4P6N12S", "space_group": "I-43m", "property": "Seebeck coefficient against doping and temperature", "of": {"carriers": "holes"}, "method": {"name": "Boltzmann equation at a constant relaxation time, on HSE06's bands with spin–orbit coupling, as our own script fitted them to its levels and r²SCAN's", "program": "The DFT code and BoltzTraP2 26.3.1"}, "notes": ["BoltzTraP2 interpolated the bands from 63 k-points that symmetry leaves distinct, and misses further points near the edges by about 2 meV.", "Each mass is that of one parabolic band with as many holes and the same conductivity or Seebeck coefficient.", "While one sign of carrier conducts, the coefficient depends on how the relaxation time changes with energy, and not on its length. The second set of values has scattering in proportion to the density of states, which in doped crystals missed measurements by more, nearly always falling short, and sometimes had the wrong sign.", "Doping only moves the Fermi level in the static crystal's bands, which is crude at 10²¹ per cm³. Phonon drag and polarons are left out, and whether the crystal can be so doped or so heated isn't calculated.", "The remaining notes are on the crystal's structure and ground state.", "The gap in r²SCAN is typically 20 to 30% too narrow, by our tests."], "caution": "Some of these results are doubtful; see the notes after them.", "structure": {"cell": {"a": 8.176}, "sites": [["Zn", "8c", 0.1658, 0.1658, 0.1658], ["P", "12d", 0.25, 0.5, 0], ["N", "24g", 0.1401, 0.1401, 0.41], ["S", "2a", 0, 0, 0]], "relaxed_in": "r²SCAN", "starting_structure": "a calculated one from the Materials Project"}, "values": {"net_doping_per_cm3": [1e+18, 1e+19, 1e+20, 1e+21], "seebeck_coefficient_microvolt_per_K": {"300 K": [744, 546, 348, 154], "600 K": [807, 609, 410, 214], "900 K": [839, 640, 442, 244]}, "seebeck_coefficient_with_scattering_by_density_of_states_microvolt_per_K": {"300 K": [705, 507, 311, 128], "600 K": [794, 596, 398, 208], "900 K": [849, 651, 453, 259]}, "conductivity_over_relaxation_time_1e18_per_ohm_m_s": {"300 K": [0.01, 0.1, 1.0, 9.3], "600 K": [0.0076, 0.076, 0.76, 7.1], "900 K": [0.0062, 0.062, 0.62, 5.9]}, "fermi_level_below_the_valence_band_top_eV": {"300 K": [-0.17, -0.11, -0.05, 0.02], "600 K": [-0.39, -0.27, -0.15, -0.02], "900 K": [-0.62, -0.44, -0.26, -0.08]}, "conductivity_mass_in_electron_masses": {"300 K": [2.7, 2.7, 2.8, 3.0], "600 K": [3.7, 3.7, 3.7, 4.0], "900 K": [4.5, 4.5, 4.6, 4.8]}, "seebeck_mass_in_electron_masses": {"300 K": [7.0, 6.9, 6.9, 6.3], "600 K": [5.7, 5.7, 5.6, 5.4], "900 K": [4.8, 4.8, 4.8, 4.6]}, "highest_power_factor_over_relaxation_time_1e10_W_per_m_K2_s": {"300 K": 22, "600 K": 32, "900 K": 35}, "doping_at_that_power_factor_per_cm3": {"300 K": 7e+20, "600 K": 1e+21, "900 K": 1e+21}, "seebeck_coefficient_at_that_power_factor_microvolt_per_K": {"300 K": 179, "600 K": 214, "900 K": 244}, "gap_of_these_bands_eV": 5.83}, "ground_state": {"method": "r²SCAN", "program": "dft", "energy_above_hull_meV_per_atom": 0, "magnetic_order": "none"}, "notes_on_the_results": {"notes": ["The bands are r²SCAN's, corrected by a fit to HSE06's own levels at 34 k-points. Near the edges the fit misses a point that is left out of it by about 1 meV, on average.", "The bands have a gap of 5.83 eV, against a gap of 4.79 eV in r²SCAN with spin–orbit coupling.", "Within 0.3 eV of their top, the valence bands have maxima at N (6 valleys), at P (2 valleys, 0.05 eV lower), at H (one valley, shared by 3 bands, 0.12 eV lower) and at Γ (one valley, 0.16 eV lower). Valleys with a barrier of under 15 meV between them count as one.", "The highest power factor is sought among the dopings of 10¹⁷ to 10²¹ per cm³ that give the coefficient the carriers' own sign, and leave the Fermi level within 0.5 eV of the gap. At 600 and 900 K it is still rising at one of those limits."], "on_the_method": {"known_error": "In our only tests with gaps over 1 eV in r²SCAN, on three oxides and TiCoSb, whose gaps reach 2.2 eV, it fell short of all 14 measured coefficients, typically by a third."}}, "run_times": {"this_property": ["r²SCAN+SOC single point with band energies, 3 runs (23 atoms, 32 k-points): from 13 s (bands at 4 k-points) to 81 s (bands at 87 k-points) on 16 vCPUs (AMD EPYC), summing to 1.9 min.", "Gaussian-process model of a hybrid's correction to the bands, 3 runs: 1 to 2 s each on 4 vCPUs (AMD EPYC), summing to 4 s.", "HSE06+SOC single point with band energies, 4 runs (23 atoms, 3×3×3 k-mesh, light settings): from 2.2 min (bands at 6 k-points) to 2.8 min (bands at 9 k-points) on 32 vCPUs (AMD EPYC), summing to 9.9 min.", "BoltzTraP2, band interpolation and Boltzmann transport (23 atoms, 30 bands, 63 irreducible k-points): 12 s on 4 vCPUs (AMD EPYC).", "BoltzTraP2, band interpolation and search for valleys (23 atoms, 30 bands, 63 irreducible k-points): 4 s on 4 vCPUs (AMD EPYC).", "Together these used 5.8 vCPU-hours."]}}